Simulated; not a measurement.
{"formula": "Sr6Rh5O15", "space_group": "R32", "property": "refractive index and optical absorption", "method": {"name": "r²SCAN by independent particles, moved to HSE06's gap, without excitons, local fields, phonons or spin–orbit coupling", "program": "dft", "known_error": "We have no test on magnets, and in our tests on 54 other crystals with direct gaps over 1.2 eV, it missed the refractive index measured below the gap by 3% on average."}, "notes": ["The onsets share the error of HSE06's gap. In our one test on a magnet of a 4d or 5d metal HSE06's gap was about 2 eV wider than the measured one, and in 44 magnetic insulators of 3d metals it missed by 0.7 eV on average.", "The remaining notes are on the crystal's structure and ground state.", "r²SCAN can choose the wrong magnetic order, or give one to a crystal that really has none."], "caution": "Some of these results are doubtful; see the notes after them.", "structure": {"cell": {"a": 9.666, "c": 13.062}, "sites": [["Sr", "9d", 0.6443, 0, 0], ["Sr", "9e", 0.3187, 0, 0.5], ["Rh", "3a", 0, 0, 0], ["Rh", "6c", 0, 0, 0.2083], ["Rh", "6c", 0, 0, 0.4029], ["O", "9e", 0.8361, 0, 0.5], ["O", "18f", 0.0177, 0.1744, 0.6917], ["O", "18f", 0.043, 0.872, 0.1073]], "relaxed_in": "r²SCAN", "starting_structure": "a calculated one from the Materials Project"}, "values": {"refractive_index_at_long_wavelengths": 2.59, "electronic_permittivity": 7.05, "refractive_index_at_589_nm": 2.51, "refractive_index_at_589_nm_by_polarisation": {"across c": 2.15, "along c": 3.21}, "birefringence_at_long_wavelengths": 1.2, "birefringence_at_589_nm": 1.092, "abbe_number": null, "onset_of_direct_absorption_at_1_per_μm_eV": 1.6, "onset_above_band_gap_eV": 0.07, "onset_of_direct_absorption_at_10_per_μm_eV": 1.94, "direct_absorption_at_589_nm_per_μm": 52, "efficiency_of_an_ideal_solar_cell_0.5_μm_thick_by_direct_absorption_percent": 28.4}, "ground_state": {"method": "r²SCAN", "program": "dft", "energy_above_hull_meV_per_atom": 0, "magnetic_order": "antiferromagnetic"}, "notes_on_the_results": {"notes": ["Every transition is moved up by 1.23 eV, which makes the least direct gap 1.54 eV, as in HSE06. That is also its band gap, to within 0.02 eV.", "The transition across r²SCAN's least direct gap is forbidden or nearly so: its Kane energy 2|p|²/m is under 0.01 eV. No transition at that point up to 3.0 eV higher has a mean Kane energy of 1 eV.", "Some polarisation reaches 1 per μm at 1.59 eV, and at 1.75 eV all of them do, a spread of 0.16 eV. By axis, it is first reached at 1.60 eV across c and 1.62 eV along c.", "Up to 9 eV, the mean ε₂, smoothed, has peaks of 20 at 2.0 eV, 4.0 at 4.5 eV and 9.8 at 6.1 eV.", "Light of 589 nm lies above the direct gap, so the index there is the real part of a complex one, which we haven't tested and which can change fast with the wavelength. The mean index doesn't rise from 656 nm to 486, where it is 3.90 and 1.56, so it has no Abbe number.", "The mean indices, the absorption, its onsets and the efficiency are from n and k averaged over the three principal polarisations, whose permittivities are the eigenvalues of the complex tensor. The electronic permittivity is the mean of those eigenvalues in the static limit, and so needn't be the mean index squared. At 589 nm the three polarisations have indices of 2.12, 2.19 and 3.21, and coefficients 4πk/λ of 3.6, 6.5 and 147 per μm. The calculated state has less symmetry than the space group, so the principal polarisations aren't those that the space group singles out, and this spectrum is that of one domain. A figure across c is from ε averaged over that plane. The onsets that are given for single polarisations are for linear ones, which needn't be these. Where the polarisations differ much, a real film or powder can be far from their mean, depending on its grains' size and orientation. Strong transitions at lower photon energies push at least one polarisation's ε₁ near or below zero there. Local fields and those transitions' lifetimes would move and weaken that resonance, so the values at this wavelength are only rough.", "Sunlight (AM1.5G) offers 27.8 mA/cm² above the band gap of 1.54 eV, of which a film 500 nm thick on a mirror, with no reflection at its front, absorbs 25.0. With only the radiative loss of a perfect absorber with that gap, a film's efficiency would be 28.4%. That is as uncertain as the absorption near the edge.", "The shift exceeds the gap that it corrects, so the strength of the absorption near the edge is uncertain. Where that absorption is strong, the index is uncertain too, even at long wavelengths. In a magnet one shift for all transitions is crude, and those within an ion's own shell, which colour many such crystals, are missing. Its magnetic order, with its orbitals, has less symmetry than the given structure, and so adds to any difference between polarisations. Domains, or warmth, would average that part out.", "The order of its spins splits polarisations that the given structure makes alike, so the spread of the onsets is unsure, and the birefringence may owe something to that order.", "HSE06 can hold up moments and open a false gap in a compound of a 4d or 5d metal that is really a metal, as many ruthenates and molybdates are.", "The remaining notes are on the crystal's structure and ground state.", "In its magnetic order, a distortion shifts atoms by up to 0.04 Å, which is averaged out in the structure that is given.", "Without a U, the gap in r²SCAN of a compound with moments on an open d shell can be several times too narrow.", "The ground state leaves out spin–orbit coupling, which is strong on Rh, and can change or remove the moments, and with them the order and any gap."]}, "run_times": {"this_property": ["HSE06 single point with band energies (52 atoms, 8 k-points, bands at 1 k-point, spin-polarised): 97 s on 32 vCPUs (AMD EPYC).", "r²SCAN single point with independent-particle optics, 2 runs (52 atoms, 64 k-points, spin-polarised): 4.0 min (1 k-point for the optics, 169 empty bands) and 1.7 h (262 empty bands) on 16 vCPUs (AMD EPYC).", "Together these used 29 vCPU-hours."]}}